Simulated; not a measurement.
{"formula": "ZnIn2S4", "space_group": "Fd-3m", "property": "point defect", "of": {"defect": "Li on Zn's site"}, "method": {"name": "DD-RSH-CAM supercell at one k-point, with the atoms held where r²SCAN left them after a search in PBEsol, and corrected for its size", "program": "VASP 6.6.1, with our DFT code for the band gap and the permittivities, and pydefect 0.10.1 for the correction", "known_error": "Four deep acceptors' levels were 0.4 to 1.2 eV deeper than measured."}, "notes": ["The remaining notes are on the crystal's structure and ground state.", "The gap in r²SCAN is typically 20 to 30% too narrow, by our tests."], "caution": "Some of these results are doubtful; see the notes after them.", "values": {"host_band_gap_eV": 2.77, "stable_charges": [3, -1], "transition_levels": [{"charges": "+3/-1", "above_valence_band_eV": 0.85, "below_conduction_band_eV": 1.92}]}, "structure": {"origin_choice": 2, "cell": {"a": 10.641}, "sites": [["Zn", "8a", 0.125, 0.125, 0.125], ["In", "16d", 0.5, 0.5, 0.5], ["S", "32e", 0.254, 0.254, 0.254]], "relaxed_in": "r²SCAN", "starting_structure": "a calculated one from the Materials Project"}, "ground_state": {"method": "r²SCAN", "program": "our DFT code", "energy_above_hull_meV_per_atom": 0, "magnetic_order": "none"}, "notes_on_the_results": {"notes": ["Charges from +3 to −1 were calculated, in a supercell of 56 atoms whose images lie 10.6 Å apart. There, at one mean-value k-point, away from Γ, VASP relaxed 18 defect structures with PBEsol, and then, with r²SCAN, the best at each charge that the defect held. A relaxation stops, often at its first step in the second functional, once it is predicted to gain under 4 meV more in the first or 8 meV in the second, and that gain is counted. One that runs out of steps may have up to 50 meV left. The size correction (after Kumagai and Oba) uses a static permittivity of 13.0.", "VASP then ran DD-RSH-CAM on five of the defect's structures and on the perfect cell, with the atoms held. Those are the states that were stable in r²SCAN or might become so, and the hybrid hasn't tested any other charge. The valence-band top is the perfect cell's highest level, moved by r²SCAN's step from its k-point to the true top, and the gap of 2.8 eV is DD-RSH-CAM's by our DFT code. DD-RSH-CAM's share of exact exchange falls from 100% at short range to 15% at long range, which is the inverse of the crystal's electronic permittivity, and is half way between at 0.4 Å.", "As the Fermi level rises through the gap, the defect's charge goes from +3 to −1. (+3/−1) lies 0.85 eV above the valence-band top and 1.92 eV below the conduction-band bottom. It takes more than one electron at once (negative U), and there the charge +2 lies 0.57 eV higher, +1 lies 0.82 eV higher and 0 lies 0.69 eV higher.", "Counting from the valence-band top, the study from r²SCAN's energies, in HSE06's gap of 2.4 eV, has (+3/−1) at 0.52 eV. That puts (+3/−1) 1.85 eV below HSE06's conduction-band bottom.", "At a charge of −1, it has 4 S at 2.44 to 2.49 Å, where Zn had 4 S at 2.38 Å. At a charge of +3, it has 6 S at 2.37 to 2.88 Å and 1 Zn at 2.82 Å, where Zn had 4 S at 2.38 Å, and lies 2.0 Å off the site, and one S atom has moved 2.3 Å off its site, and two S have formed a bond of 2.08 Å.", "At a charge of +3, DD-RSH-CAM leaves a force of 0.8 eV/Å, net of any in the perfect cell, on an atom, so that state might gain up to some tenths of an eV by relaxing.", "At a charge of +3 it has moved so far that it is really an interstitial beside a vacancy. This Li has no valence electron left to give once the defect's charge is −1, so at +3 the further holes are on the host's atoms. Only the nearest neighbours are listed, so longer bonds may be left out."]}, "run_times": {"this_property": ["Our DFT code, r²SCAN DFPT permittivity and Born charges with their ground state (14 atoms, 4×4×4 k-mesh, further k-points of its own for the field's response): 14 s on 16 vCPUs (AMD EPYC).", "Our DFT code, RPA@r²SCAN dielectric matrix at one q-point with its ground state (14 atoms, 1 k-point, 1,257 empty bands, 150 eV screening cutoff): 20 s on 16 vCPUs (Intel Xeon).", "Our DFT code, DD-RSH-CAM single point (14 atoms, 3×3×3 k-mesh): 29 s on 16 vCPUs (Intel Xeon).", "Our DFT code, DD-RSH-CAM's screened stand-in single point with band energies (14 atoms, 3×3×3 k-mesh, bands at 1 k-point): 61 s on 16 vCPUs (Intel Xeon).", "Our DFT code, r²SCAN single point (14 atoms, 3×3×3 k-mesh): 7 s on 4 vCPUs (Intel Xeon).", "Our DFT code, HSE06 single point with band energies (14 atoms, 3×3×3 k-mesh, bands at 1 k-point): 37 s on 16 vCPUs (Intel Xeon).", "Our DFT code, r²SCAN single point with band energies (14 atoms, 4×4×4 k-mesh, bands at 4 k-points): 8 s on 4 vCPUs (Intel Xeon).", "Our DFT code, r²SCAN DFPT Γ-point phonons, permittivity and Born charges with their ground state (14 atoms, 4×4×4 k-mesh, further k-points of its own for the field's response): 37 s on 16 vCPUs (AMD EPYC).", "pydefect, finite-size charge corrections, 27 runs: 2 to 3 s each on 4 vCPUs, summing to 68 s.", "Its runs, timed or not, include those on the perfect crystal, and the semilocal search for the defect's structures."]}}